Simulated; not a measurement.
{"formula": "Mn2Co2Al7", "space_group": "C2/m", "property": "dilute substitutional solute", "of": {"solute": "Si"}, "method": {"name": "r²SCAN supercell, relaxed in a fixed cell and corrected for its strain", "program": "dft", "known_error": "In pure non-magnetic metals, plain r²SCAN missed 22 measured heats of solution by 0.13 eV on average and up to 0.5, 32 changes of volume by 0.6 Å³ and up to 3.8, with transition metals' the worst, and 18 bindings with a vacancy by 0.07 eV and up to 0.2, and all three heats at saturation were 0.3 to 0.7 eV too high; no compound was checked; no magnet was checked in this functional."}, "notes": ["One atom of Si took the place of one of Al or Co or Mn in an antiferromagnetic supercell of 66 atoms that repeats every 9.9 Å, and the atoms were relaxed in the fixed cell. Each of five unlike sites was calculated.", "An element's sites are numbered in the order in which the structure lists them.", "The remaining notes are on the crystal's structure and ground state.", "r²SCAN puts the magnetic metals Cr, Fe and Co too low in energy beside many of their compounds, so one that has been made can seem unstable, most of all where that element is among its competing phases.", "r²SCAN can give a metal moments that are too large, or that the real one lacks, and can choose the wrong order."], "caution": "The crystal's structure or ground state is in some doubt; see the notes after the results.", "structure": {"cell": {"a": 6.356, "b": 7.558, "c": 6.446, "beta": 104.35}, "sites": [["Mn", "4i", 0.39, 0, 0.6539], ["Co", "4g", 0, 0.2998, 0], ["Al", "2c", 0, 0, 0.5], ["Al", "4i", 0.1806, 0, 0.94], ["Al", "8j", 0.2121, 0.3004, 0.6938]], "relaxed_in": "r²SCAN", "starting_structure": "a calculated one from the Alexandria database"}, "values": {"replaces": "Al", "site": ["Al", "2c", 0, 0, 0.5], "heat_of_solution_from_its_element_eV": -0.21, "chemical_potential_of_the_replaced_atom_for_that_heat_from_its_element_eV": -0.24, "heat_of_solution_at_saturation_eV": 0.11, "change_of_volume_Å3_per_solute_atom": -3.9, "solute_moment_μB": 0.1}, "ground_state": {"method": "r²SCAN", "program": "dft", "energy_above_hull_meV_per_atom": 78, "magnetic_order": "antiferromagnetic"}, "notes_on_the_results": {"notes": ["Its heat of solution on Al1 is −0.21 eV, counted from Si (space group Fd-3m), so dissolving it gives off heat. By these energies the host lies above a mixture of other phases, and so can't grow in equilibrium. The conditions that those would set stand in for its growth, and of them the one that favours the solute most is taken, with a chemical potential, counted from the element at 0 K, of −0.24 eV for Al, in equilibrium with solid Co₂Al₅ from the Materials Project and solid CoAl from the Materials Project. The heat would be −0.12 eV on Al3, −0.04 eV on Al2, 0.05 eV on Co and 0.62 eV on Mn, in the growth that favours each. So those differences needn't be site preferences. The Si prefers the site of Al1 to that of Co by 0.45 eV where the host is grown poorest in Al, and the site of Al1 to that of Co by 0.18 eV where it is poorest in Co or Mn. At saturation the heat on Al1 is 0.11 eV, with chemical potentials, counted from the elements at 0 K, of −0.31 eV for Si and −0.23 eV for Al, in equilibrium with solid MnAl from the Materials Project, solid MnAlSi from our own calculations and solid Mn₅Si₃ from the Materials Project. That heat depends on how stable solid MnAlSi really is, for which only a predicted structure was used. The higher the heat at saturation, the less dissolves. The host lies 78 meV per atom above its competing phases of other formulas, and is taken as level with them for the chemical potentials, which is a convention: setting them by the host and some of those phases could move a heat by many times that much.", "With the Si on Al1, relaxing moves the nearest atoms: 2 Mn by 0.11 Å inwards; 10 Al by 0.01 Å inwards on average. The Si stays on the site, and as nearest neighbours has 2 Mn at 2.32 Å and 10 Al at 2.76 to 2.88 Å. By the cell's stress and the host's bulk modulus, each atom of Si would shrink the crystal by 3.9 Å³, or 28% of a mean atom's volume. The Si has a moment of 0.10 μB. A real solute's may fluctuate or be screened, which this calculation can't show, and its size and heat depend on it. The cell has a net moment of 0.20 μB, along the solute's.", "On Al3 the Si would change the volume by −4.0 Å³, has next to no moment, and has 2 Co at 2.36 to 2.57 Å, 3 Mn at 2.44 to 2.58 Å and 5 Al at 2.74 to 2.89 Å. On Al2 it would change the volume by −4.0 Å³, has next to no moment, and has 4 Co at 2.38 to 2.52 Å, 1 Mn at 2.44 Å and 6 Al at 2.59 to 2.81 Å. On Co it would change the volume by +1.8 Å³, has next to no moment, and has 2 Mn at 2.46 Å, 8 Al at 2.55 to 2.90 Å and 1 Co at 2.70 Å. On Mn it would change the volume by −2.8 Å³, has next to no moment, and has 2 Co at 2.41 Å, 1 Mn at 2.51 Å and 8 Al at 2.51 to 2.84 Å.", "No site between the atoms was calculated. Each cell was relaxed again after the Si had been pushed 0.3 Å off its place, so that no symmetry could hold it. That gained no more than 0.02 eV. A lower form may still have been missed. Zero-point motion and the entropy of vibrations are left out.", "The remaining notes are on the crystal's structure and ground state.", "Against the structure on which the magnetic orders were first compared, the lowest one's relaxation strains the crystal by up to 2.0% and shifts atoms by up to 0.05 Å."]}, "run_times": {"this_property": ["Choice of a supercell: 2 s on 16 vCPUs (AMD EPYC).", "r²SCAN single point (22 atoms, 540 k-points, spin-polarised): 8 s on one H100 GPU.", "r²SCAN single point, 7 runs (spin-polarised): from 1.9 min (22 atoms, 540 k-points) to 14 min (66 atoms, 180 k-points) on 16 vCPUs, summing to 61 min.", "r²SCAN relaxation in a fixed cell, 15 runs (66 atoms, 3×3×3 k-mesh, spin-polarised): from 80 s (4 steps) to 7.6 min (5 steps) on 16 vCPUs, summing to 50 min.", "Together these used 30 vCPU-hours and 8 s of an H100.", "Its runs, timed or not, include those on the perfect crystal, but not any shared ones behind its elements' energies and its competing phases."]}}